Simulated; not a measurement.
{"formula": "BrF5", "space_group": "Cmc2_1", "property": "band gap", "method": {"name": "HSE06, without phonons or spin–orbit coupling, but for the values that name the coupling", "program": "dft", "known_error": "In our tests on crystals of molecules or rare-gas atoms, HSE06's gap was 2 to 4.6 eV narrower than our G₀W₀'s and 3.8 narrower than one measured band gap, though 0.3 above one edge of absorption."}, "notes": ["HSE06's band edges were sought on its k-mesh, at points where the ground state's bands lie at or near their edges, and where its own levels pointed to a narrower gap. So a place that symmetry doesn't fix is usually taken from those bands, and is only rough.", "Coordinates of k are in the reciprocal axes of the conventional cell."], "caution": "The crystal's structure or ground state is in some doubt; see the notes after the results.", "structure": {"cell": {"a": 6.262, "b": 7.043, "c": 7.769}, "sites": [["Br", "4a", 0, 0.1703, 0], ["F", "4a", 0, 0.0198, 0.1923], ["F", "4a", 0, 0.3517, 0.1475], ["F", "4a", 0, 0.3517, 0.8419], ["F", "8b", 0.2152, 0.3101, 0.5108]], "relaxed_in": "r²SCAN+rVV10", "starting_structure": "a calculated one from the Materials Project"}, "values": {"band_gap_eV": 5.27, "gap_type": "indirect", "valence_top_at": "near k = (0.5, 0, 0)", "conduction_bottom_at": "zone-boundary point k = (0, 1, 0)", "least_direct_gap_eV": 5.4, "least_direct_gap_at": "near k = (0.52, 0.05, 0)", "band_gap_with_spin_orbit_eV": 5.22}, "ground_state": {"method": "r²SCAN+rVV10", "program": "dft", "energy_above_hull_meV_per_atom": 6, "band_gap_eV": 4.12, "magnetic_order": "none"}, "notes_on_the_results": {"notes": ["The gap with spin–orbit coupling is HSE06's, less the 0.05 eV that the coupling takes from the gap in r²SCAN on this structure.", "The remaining notes are on the crystal's structure and ground state.", "The crystal lies 6 meV per atom above another structure of this formula, one built by analogy with a form of NbF₅, in space group P-1."]}, "run_times": {"this_property": ["HSE06 single point with band energies (12 atoms, 32 k-points, bands at 2 k-points): 11 s on 16 vCPUs (AMD EPYC).", "r²SCAN single point, 2 runs (12 atoms): 8 s (75 k-points) and 15 s (216 k-points) on 4 vCPUs (AMD EPYC).", "r²SCAN single point with band energies, 3 runs (12 atoms, 75 k-points): from 12 s (bands at 11 k-points) to 16 s (bands at 87 k-points) on 4 vCPUs (AMD EPYC), summing to 42 s.", "r²SCAN+SOC single point with band energies (12 atoms, 75 k-points, with a search for the band edges over many further k-points): 20 s on 16 vCPUs (AMD EPYC).", "Together these used 13 vCPU-minutes.", "Of these, the runs added for a study of the band edges with spin–orbit coupling (methods run: r²SCAN, r²SCAN+SOC) used 9.7 vCPU-minutes.", "A calculation may also rest on runs that weren't added for it."]}}